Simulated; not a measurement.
{"formula": "Ba3Al3As5", "space_group": "R-3c", "property": "point defect", "of": {"defect": "C on As's site", "site": ["As", "36f", 0.0633, 0.1988, 0.3117]}, "method": {"name": "r²SCAN+rVV10 supercell at one k-point, searched from several starting structures in PBEsol, corrected for its size, and set against HSE06's band edges", "program": "VASP 6.6.1, with our DFT code for the band edges and the permittivity, and pydefect 0.10.1 for the correction", "known_error": "Twenty-four acceptors' levels were 0.26 eV from measured ones on average, and mostly too deep, and localised holes were up to 0.8 eV too deep; formation energies were 0.5 eV off for Schottky and Frenkel pairs, nearly all in halides, and a like calculation of neutral oxygen vacancies was 0.8 eV off."}, "notes": ["Only the nearest neighbours are listed, so longer bonds may be left out.", "The remaining notes are on the crystal's structure and ground state.", "The gap in r²SCAN+rVV10 is typically 20 to 30% too narrow, by our tests."], "caution": "Some of these results are doubtful; see the notes after them.", "values": {"host_band_gap_eV": 1.95, "stable_charges": [0, -1], "further_charges_may_be_stable": true, "transition_levels": [{"charges": "0/-1", "above_valence_band_eV": 0.33, "below_conduction_band_eV": 1.62}], "formation_energy_with_fermi_level_at_valence_band_top_eV": {"0": 2.31, "-1": 2.64}, "formation_energy_with_fermi_level_in_mid_gap_eV": 1.66, "growth_for_these_energies": {"favours_the_defect": "most", "chemical_potentials_from_elements_at_0_K_eV": {"C": 0.0, "As": -0.91}, "in_equilibrium_with": ["elemental C", "solid Ba₃Al₂As₄ from the Materials Project", "solid Al₄C₃ from the Materials Project"]}, "unpaired_electrons": {"0": 1, "-1": 0}}, "structure": {"cell": {"a": 14.969, "c": 29.713}, "sites": [["Ba", "6a", 0, 0, 0.25], ["Ba", "12c", 0, 0, 0.1017], ["Ba", "36f", 0.0243, 0.472, 0.3272], ["Al", "18e", 0.271, 0, 0.25], ["Al", "36f", 0.0315, 0.4767, 0.0489], ["As", "18e", 0.6306, 0, 0.25], ["As", "36f", 0.0393, 0.2237, 0.9313], ["As", "36f", 0.0633, 0.1988, 0.3117]], "relaxed_in": "r²SCAN+rVV10", "starting_structure": "a measured one from the Crystallography Open Database"}, "ground_state": {"method": "r²SCAN+rVV10", "program": "our DFT code", "energy_above_hull_meV_per_atom": 0, "magnetic_order": "none"}, "notes_on_the_results": {"notes": ["Charges from +1 to −1 were calculated, in a supercell of 66 atoms whose images lie 13.1 Å apart. There, at one mean-value k-point, away from Γ, VASP relaxed twelve defect structures with PBEsol, and then, with r²SCAN+rVV10, the best at each charge that the defect held. A relaxation stops, often at its first step in the second functional, once it is predicted to gain under 4 meV more in the first or 8 meV in the second, and that gain is counted. One that runs out of steps may have up to 50 meV left. The size correction (after Kumagai and Oba) uses a static permittivity of 16.1. Of three sites it is on the one that is lowest at a charge of −1, by 0.34 and 0.66 eV in PBEsol. Its other charges were started only there, and on another site its levels may differ.", "Aligned by the mean electrostatic potential, HSE06's valence-band top lies 0.22 eV below r²SCAN+rVV10's, and its conduction-band bottom 0.13 eV above r²SCAN+rVV10's, whose gap is 1.60 eV with the supercell's settings. Unless it is said below, a deep level stays put while those edges move, so its depth changes by that edge's shift.", "At the level (0/−1) the hole is localised on a pair of As that were 3.87 Å apart. Its energy is taken from the orbital that it empties, in the distorted cell with that orbital filled, since r²SCAN would spread it out, and moves with the valence-band top from r²SCAN to HSE06. In our tests holes that spread this far over their neighbours came out 0.2 to 0.3 eV too deep in a cell of the usual size. So this acceptor may really be shallow. It isn't known whether the defect can turn positive, since no starting structure put a second hole into the first one's distortion.", "At a charge of −1, it has 3 Al at 1.98 to 2.03 Å and 2 Ba at 3.00 to 3.40 Å, where As had 3 Al at 2.49 to 2.56 Å and 2 Ba at 3.21 to 3.51 Å, and lies 0.5 Å off the site. At a charge of 0 the defect has the localised hole. It is shared by two As, which close from 3.87 to 3.59 Å and hold 31% and 24% of its orbital.", "The following capture's numbers are only for information, and aren't settled, since the carrier is loosely trapped, and in GaN such a one's emission came out 0.8 eV too low. At a charge of 0 the defect can capture an electron from the conduction-band bottom, which frees 1.62 eV. The atoms then move, by 5.0 amu^½ Å in mass-weighted distance, and give 0.35 eV to phonons, so the emission peaks at 1.27 eV. Of that relaxation, 0.09 eV is the correction for the cell's size, mostly for the ions' polarisation beyond it. The motion and its forces are only those within the cell. By the forces that set off that motion, the phonons' mean energy is 24 meV, and so the Huang–Rhys factor is 15. That makes the band 0.21 eV wide at half its height in the cold, and 0.33 eV at 300 K. The two states' parabolas cross 1.2 eV up, which is the classical barrier to capture without light. Any error in HSE06's gap passes into these energies.", "With the Fermi level at the valence-band top, the formation energy is 3.31 eV at a charge of +1. By these runs that charge is never stable, and in a larger cell the defect may not keep it."]}, "run_times": {"this_property": ["Our DFT code, r²SCAN single point, 2 runs (66 atoms): 17 s (9 k-points) and 25 s (3×3×3 k-mesh) on 16 vCPUs (AMD EPYC).", "Our DFT code, r²SCAN single point with band energies, 3 runs (66 atoms): from 31 s (16 k-points, bands at 4 k-points) to 75 s (9 k-points, bands at 25 k-points) on 16 vCPUs (AMD EPYC), summing to 2.9 min.", "Our DFT code, HSE06 single point (66 atoms, 4 k-points): 9.6 min on 32 vCPUs (AMD EPYC).", "Our DFT code, r²SCAN DFPT Γ-point phonons, permittivity and Born charges with their ground state (66 atoms, 2×2×2 k-mesh, further k-points of its own for the field's response): 7.6 min on 16 vCPUs (AMD EPYC).", "pydefect, finite-size charge corrections, 16 runs: 2 to 5 s each on 4 vCPUs, summing to 52 s.", "Its runs, timed or not, include those on the perfect crystal, and any on an element, but not those behind its hull of competing phases."]}}